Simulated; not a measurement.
{"formula": "Hf2Zn2C", "space_group": "R-3m", "property": "electric field gradients and quadrupole couplings", "method": {"name": "r²SCAN", "program": "dft", "known_error": "In our tests on 74 crystals, 83 quadrupole couplings of various elements lay typically 10% from the measured ones, and within 25% four times in five, though small ones can be far off."}, "notes": ["The gradients are for atoms at rest. Vzz is the tensor's principal value of largest size. A coupling is the size of eQVzz/h, for the isotope's tabulated quadrupole moment Q (Stone, IAEA, INDC(NDS)-0833, 2021).", "Spin–orbit coupling is left out, which can move the gradients at and beside Hf. In our tests it moved some heavy elements' by next to nothing, and Bi's in Bi₂Se₃ by over half."], "caution": "Some of these results are doubtful; see the notes after them.", "structure": {"cell": {"a": 3.223, "c": 26.854}, "sites": [["Hf", "6c", 0, 0, 0.3805], ["Zn", "6c", 0, 0, 0.1317], ["C", "3a", 0, 0, 0]], "relaxed_in": "r²SCAN", "starting_structure": "a guess, made by putting other elements into a known structure and scaling its cell"}, "values": {"sites": {"Hf": {"Vzz_1e21_V_per_m2": 10.6, "asymmetry": 0.0, "isotope": "177Hf", "quadrupole_coupling_size_MHz": 862, "highest_NQR_line_MHz": 185}, "Zn": {"Vzz_1e21_V_per_m2": -4.97, "asymmetry": 0.0, "Vzz_axis": "along c", "isotope": "67Zn", "quadrupole_coupling_size_MHz": 14.7, "highest_NQR_line_MHz": 4.4}, "C": {"Vzz_1e21_V_per_m2": 0.38, "asymmetry": 0.0}}}, "ground_state": {"method": "r²SCAN", "program": "dft", "energy_above_hull_meV_per_atom": 172, "magnetic_order": "none"}, "notes_on_the_results": {"notes": ["At Hf and C, a coarser mesh of k-points may change the gradient by up to a quarter, or by 0.04 × 10²¹ V/m² where it is small."]}, "run_times": {"this_property": ["r²SCAN single point with electric field gradients (5 atoms, 5,292 k-points): 13 s on 16 vCPUs (Intel Xeon).", "r²SCAN single point with electric field gradients (5 atoms, 2,646 k-points): 13 s on 4 vCPUs (AMD EPYC).", "Together these used 4.3 vCPU-minutes."]}}